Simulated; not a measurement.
{"formula": "Ba2Co3N2", "space_group": "Cmce", "property": "Bader charges", "method": {"name": "r²SCAN, with Bader's analysis of the density", "program": "our DFT code", "known_error": "In our tests on over 100 crystals, our DFT code's and VASP's mean charges of an element differed by 0.01 e in the median, and by about 0.3 e at most, in perchlorates, where our DFT code's match a calculation with all the electrons."}, "notes": ["Sites are numbered by element in the order of the structure's list, and are given only where an element's atoms differ by 0.05 e or more.", "A range is over the atoms of one site, which the magnetic order or its distortion makes unlike.", "A Bader charge is not an oxidation state: in a salt it's usually smaller, and in an alloy it also counts how the atoms share the space.", "Our own script averages the atoms' charges, and gives any maximum of the density on a bond between two like atoms of a non-metal or metalloid to those atoms.", "The remaining notes are on the crystal's structure and ground state.", "r²SCAN can choose the wrong magnetic order, or give one to a crystal that really has none.", "r²SCAN puts the magnetic metals Cr, Fe and Co too low in energy beside many of their compounds, so this crystal's energy above the hull may be too high."], "caution": "The crystal's structure or ground state is in some doubt; see the notes after the results.", "values": {"mean_charges_e": {"Ba": 1.23, "Co": 0.19, "N": -1.51}, "charges_of_unlike_sites_e": {"Co1": {"from": 0.17, "to": 0.27}, "Co2": 0.17}, "mean_basin_volumes_Å3": {"Ba": 27.8, "Co": 18.8, "N": 12.6}}, "structure": {"cell": {"a": 7.148, "b": 10.497, "c": 7.323}, "sites": [["Ba", "8f", 0, 0.1703, 0.4115], ["Co", "4a", 0, 0, 0], ["Co", "8e", 0.25, 0.4337, 0.25], ["N", "8f", 0, 0.0693, 0.764]], "relaxed_in": "r²SCAN", "starting_structure": "a guess, made by putting other elements into another crystal's structure, and relaxing or resizing it with learned potentials"}, "ground_state": {"method": "r²SCAN", "program": "our DFT code", "energy_above_hull_meV_per_atom": 89, "magnetic_order": "antiferromagnetic"}, "notes_on_the_results": {"notes": ["The remaining notes are on the crystal's structure and ground state.", "In its magnetic order, a distortion strains the crystal by up to 0.9% and shifts atoms by up to 0.09 Å, which is averaged out in the structure that is given.", "Calculated moments can open a gap as narrow as this crystal's in one that is really a metal, as r²SCAN's do in TaSe₂, though a real gap may also be wider."]}, "run_times": {"this_property": ["Our DFT code, r²SCAN single point with Bader charges (28 atoms, 84 k-points, spin-polarised): 2.1 min on 16 vCPUs (AMD EPYC)."]}}